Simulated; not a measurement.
{"formula": "CsAlF4", "space_group": "Pnma", "property": "electric field gradients and quadrupole couplings", "method": {"name": "r²SCAN", "program": "dft", "known_error": "In our tests on 74 crystals, 83 quadrupole couplings of various elements lay typically 10% from the measured ones, and within 25% four times in five, though small ones can be far off."}, "notes": ["The gradients are for atoms at rest. Vzz is the tensor's principal value of largest size. A coupling is the size of eQVzz/h, for the isotope's tabulated quadrupole moment Q (Stone, IAEA, INDC(NDS)-0833, 2021). A site's number counts its element's sites in the structure's order.", "The remaining notes are on the crystal's structure and ground state.", "A real form can lie above another if it is made at high pressure or temperature. DFT can also misrank two forms, as r²SCAN puts rutile above anatase, and hcp Co above bcc.", "The gap of a halide in r²SCAN is typically 25 to 35% too narrow, by our tests."], "caution": "Some of these results are doubtful; see the notes after them.", "structure": {"cell": {"a": 10.624, "b": 6.744, "c": 17.593}, "sites": [["Cs", "4c", 0.0733, 0.25, 0.2247], ["Cs", "4c", 0.1916, 0.25, 0.8177], ["Cs", "4c", 0.3795, 0.25, 0.0431], ["Al", "4a", 0, 0, 0], ["Al", "4c", 0.2402, 0.25, 0.4247], ["Al", "4c", 0.3014, 0.25, 0.6266], ["F", "4c", 0.0605, 0.25, 0.007], ["F", "4c", 0.2229, 0.25, 0.5312], ["F", "4c", 0.2887, 0.25, 0.3285], ["F", "4c", 0.4022, 0.25, 0.7071], ["F", "8d", 0.0867, 0.5616, 0.0836], ["F", "8d", 0.1322, 0.5616, 0.9422], ["F", "8d", 0.1316, 0.0568, 0.4148], ["F", "8d", 0.2092, 0.0529, 0.6594]], "relaxed_in": "r²SCAN", "starting_structure": "a measured one from the Crystallography Open Database"}, "values": {"sites": {"Cs1": {"Vzz_1e21_V_per_m2": -6.77, "asymmetry": 0.6, "isotope": "133Cs", "quadrupole_coupling_size_MHz": 0.562, "highest_NQR_line_MHz": 0.116}, "Cs2": {"Vzz_1e21_V_per_m2": -4.08, "asymmetry": 0.1, "isotope": "133Cs", "quadrupole_coupling_size_MHz": 0.339, "highest_NQR_line_MHz": 0.073}, "Cs3": {"Vzz_1e21_V_per_m2": -4.04, "asymmetry": 0.84, "isotope": "133Cs", "quadrupole_coupling_size_MHz": 0.335, "highest_NQR_line_MHz": 0.066}, "Al1": {"Vzz_1e21_V_per_m2": 0.8, "asymmetry": 0.38, "Vzz_axis": "towards a neighbouring F", "isotope": "27Al", "quadrupole_coupling_size_MHz": 2.83, "highest_NQR_line_MHz": 0.826}, "Al2": {"Vzz_1e21_V_per_m2": 0.63, "asymmetry": 0.25, "Vzz_axis": "at 58° to its shortest bond (to F)", "isotope": "27Al", "quadrupole_coupling_size_MHz": 2.24, "highest_NQR_line_MHz": 0.663}, "Al3": {"Vzz_1e21_V_per_m2": 0.73, "asymmetry": 0.58, "Vzz_axis": "at 54° to its shortest bond (to F)", "isotope": "27Al", "quadrupole_coupling_size_MHz": 2.59, "highest_NQR_line_MHz": 0.734}, "F1": {"Vzz_1e21_V_per_m2": 9.22, "asymmetry": 0.34}, "F2": {"Vzz_1e21_V_per_m2": 10.4, "asymmetry": 0.16}, "F3": {"Vzz_1e21_V_per_m2": 6.11, "asymmetry": 0.07}, "F4": {"Vzz_1e21_V_per_m2": 6.03, "asymmetry": 0.08}, "F5": {"Vzz_1e21_V_per_m2": 9.58, "asymmetry": 0.29}, "F6": {"Vzz_1e21_V_per_m2": 9.78, "asymmetry": 0.27}, "F7": {"Vzz_1e21_V_per_m2": 5.85, "asymmetry": 0.01}, "F8": {"Vzz_1e21_V_per_m2": 6.33, "asymmetry": 0.08}}}, "ground_state": {"method": "r²SCAN", "program": "dft", "energy_above_hull_meV_per_atom": 6, "magnetic_order": "none"}, "notes_on_the_results": {"notes": ["By Löwdin's projections, Al1's p orbital along the axis of Vzz holds 0.36 electrons, and the two across it 0.36 each on average; Al2's p orbital along the axis of Vzz holds 0.37 electrons, and the two across it 0.37 each on average; Al3's p orbital along the axis of Vzz holds 0.37 electrons, and the two across it 0.37 each on average. These counts move charge from anions to cations, so they compare only between sites with like neighbours, and to about 0.03 electron. In our tests an imbalance of under 0.2 electron followed the gradient poorly.", "Where the asymmetry is near 1, Vzz's sign and axis say little.", "The remaining notes are on the crystal's structure and ground state.", "The crystal lies 6 meV per atom above another structure of this formula, a measured one (COD 7221224) in space group P-62m."]}, "run_times": {"this_property": ["r²SCAN single point with electric field gradients (72 atoms, 36 k-points): 37 s on 16 vCPUs (Intel Xeon).", "r²SCAN single point (72 atoms, 36 k-points): 65 s on 16 vCPUs (Intel Xeon).", "Together these used 27 vCPU-minutes."]}}